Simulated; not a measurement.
{"material": "amorphous Al₈₃Ta₁₇ oxide", "family": "amorphous high-κ oxides", "design": {"base": "Al", "second": "Ta", "second_percent": 17, "third": null, "third_percent": 0, "fourth": null, "fourth_percent": 0, "nitrogen": 0}, "nominal_atomic_percent": {"Al": 31.09, "O": 62.55, "Ta": 6.37}, "method": "One cell of this glass, which learned potentials quenched from the melt and DFT then relaxed. One cell's values scatter about the glass's. Springs kept the hot anions from pairing. So fast a quench leaves more disorder than a real glass has, and the composition may really crystallise or unmix. VASP then calculated the cells in r²SCAN+rVV10 at one k-point, without spin. A cell counts as relaxed if no force is over 0.15 eV/Å. A learned potential proposes how the ions follow a strain or a field, and directions in which it slides are pinned. That can leave one cell's modulus a fifth too high. The moduli are Voigt's averages, an upper bound. Neighbours are counted within 1.32 times the cation's usual distance to its three nearest anions, and their means are over the cations. The mean bond length averages each kind of bond's median. The formation energy is from the elements' crystals and molecules, whose runs had their own cutoff and k-meshes, with no correction. The electrons' responses are plain r²SCAN's. The spectrum is of independent electrons on a finer mesh, with the empty bands raised by HSE06's shift. Tauc's line is fitted where α is 30,000 to 200,000 per cm, and no gap is given where it ends well below the cells' lowest transitions. The index is at 633 nm, from ε∞ in a finite field, with that spectrum's dispersion.", "check_against_measurements": {"summary": "Against measurements on dense films and bulk glasses of oxides and oxynitrides, this method's mean error, and its root-mean-square error in a change, were: density 1% low and 5% (45 cases); Young's modulus 18% low and 21% (29 cases); index 1% high and 3% (34 cases); dielectric constant κ 3% low and 37% (76 cases); Tauc gap 13% low and 23% (31 cases, and 1 with no value). Over amorphous materials of all sorts, they were 1% high and 2% for 50 bond lengths, and 1% high and 13% for 53 coordination numbers. No formation energy or thermal conductivity was compared.", "properties": {"density": {"bar": "met", "least_change_taken_as_resolved": "12%"}, "Young's modulus": {"bar": "missed, with an error in a change of 21% (23% among films), against a bar of 11% and 64% for predicting no change", "least_change_taken_as_resolved": "26%"}, "refractive index": {"bar": "missed, with an error in a change of 4.1% among films, against a bar of 3.5% and 19% for predicting no change", "least_change_taken_as_resolved": "7%"}, "dielectric constant κ": {"bar": "missed, with an error in a change of 37% (45% among films), against a bar of 15% and 90% for predicting no change", "least_change_taken_as_resolved": "57%"}, "Tauc gap": {"bar": "missed, with an error in a change of 23%, against a bar of 9% and 39% for predicting no change", "least_change_taken_as_resolved": "26%"}, "mean bond length": {"bar": "missed, with an error in a change of 2.7% among films, against a bar of 2% and 22% for predicting no change", "least_change_taken_as_resolved": "4%"}, "mean coordination number": {"bar": "missed, with an error in a change of 13% (15% among films), against a bar of 10% and 69% for predicting no change", "least_change_taken_as_resolved": "17%"}}}, "atoms_in_the_cell": {"Al": 30, "O": 60, "Ta": 6}, "density_g_per_cm3": 4.411, "youngs_modulus_gpa": 166.425, "mean_coordination": 4.889, "mean_bond_length_angstrom": 1.849, "formation_energy_ev_per_atom": -3.189, "static_dielectric_constant": 11.912, "refractive_index": 1.793, "tauc_gap_ev": 4.806, "bulk_modulus_gpa": 131.931, "shear_modulus_gpa": 64.518, "electronic_dielectric_constant": 3.141, "hse06_gap_between_levels_at_gamma_ev": 4.322, "failures": [], "structure_from_the_learned_potential": {"cubic_cell_side_angstrom": 10.252, "positions_angstrom": {"Al": [[6.033, 7.143, 5.271], [7.497, 4.646, 7.002], [3.573, 1.752, 3.419], [7.729, 1.074, 3.341], [9.983, 5.278, 9.205], [0.468, 2.238, 0.565], [1.122, 6.861, 4.137], [3.998, 6.357, 3.622], [9.73, 5.062, 1.984], [5.89, 6.672, 8.124], [9.919, 9.78, 1.666], [6.958, 5.856, 2.42], [7.221, 4.908, 9.888], [5.775, 3.143, 8.406], [9.683, 0.982, 5.44], [8.34, 7.632, 0.04], [7.446, 8.734, 3.124], [2.638, 4.064, 4.122], [0.129, 4.929, 5.962], [5.227, 0.352, 1.566], [3.803, 8.178, 6.68], [0.41, 1.082, 8.132], [2.7, 9.033, 2.58], [8.195, 3.615, 4.255], [3.752, 0.798, 7.246], [4.747, 3.767, 1.617], [1.771, 7.014, 1.153], [5.606, 2.394, 5.438], [1.862, 9.93, 4.993], [0.592, 2.302, 3.263]], "O": [[7.4, 0.452, 8.119], [8.739, 9.347, 0.377], [1.215, 8.816, 1.349], [7.918, 0.536, 5.215], [3.979, 4.669, 2.919], [0.295, 9.567, 6.06], [3.678, 9.752, 1.21], [6.724, 2.634, 4.092], [3.213, 0.089, 3.656], [6.238, 4.766, 1.226], [9.693, 1.792, 6.932], [4.384, 2.155, 8.278], [3.784, 9.816, 8.591], [5.374, 0.798, 6.213], [8.433, 4.719, 8.477], [8.691, 4.395, 5.749], [0.001, 6.733, 5.53], [9.683, 7.254, 8.987], [5.669, 8.419, 7.039], [6.632, 6.109, 6.562], [2.276, 2.769, 2.931], [3.752, 3.647, 0.184], [6.089, 0.166, 0.1], [6.949, 6.899, 9.518], [1.999, 7.587, 7.14], [0.634, 5.439, 7.616], [4.293, 7.44, 5.125], [7.917, 1.559, 1.598], [2.663, 7.693, 9.891], [0.85, 3.476, 9.478], [6.395, 3.271, 6.743], [0.448, 1.056, 1.908], [4.784, 2.005, 2.128], [0.604, 6.343, 2.469], [7.616, 7.426, 1.898], [9.162, 2.191, 3.945], [1.304, 5.803, 10.132], [8.34, 4.943, 3.102], [8.424, 8.538, 7.079], [9.655, 1.412, 9.63], [5.858, 4.877, 8.678], [6.975, 2.821, 9.653], [5.858, 6.265, 3.693], [8.899, 9.715, 3.092], [4.143, 6.85, 7.966], [7.103, 8.396, 4.805], [6.321, 10.107, 2.873], [0.91, 3.934, 4.751], [3.946, 2.76, 4.88], [2.065, 1.326, 10.185], [3.198, 7.3, 2.295], [2.11, 1.641, 7.64], [0.094, 3.475, 1.83], [2.978, 4.529, 7.977], [8.872, 5.518, 0.494], [3.106, 9.752, 6.21], [0.869, 9.586, 8.612], [0.99, 1.126, 4.588], [2.501, 5.814, 4.506], [1.606, 8.515, 3.963]], "Ta": [[7.713, 1.046, 10.066], [2.678, 2.981, 9.054], [10.203, 8.064, 7.201], [2.37, 6.251, 8.465], [6.987, 9.801, 6.573], [2.477, 9.656, 9.831]]}}, "structure_relaxed_by_dft": {"cubic_cell_side_angstrom": 10.244, "positions_angstrom": {"Al": [[6.019, 7.147, 5.285], [7.488, 4.637, 6.998], [3.574, 1.748, 3.414], [7.726, 1.072, 3.337], [9.999, 5.209, 9.196], [0.465, 2.233, 0.565], [1.116, 6.855, 4.132], [3.999, 6.352, 3.622], [9.723, 5.059, 1.982], [5.882, 6.68, 8.123], [9.911, 9.768, 1.67], [6.957, 5.855, 2.431], [7.216, 4.939, 9.879], [5.754, 3.156, 8.419], [9.681, 1.002, 5.439], [8.362, 7.617, 0.04], [7.44, 8.721, 3.122], [2.635, 4.061, 4.11], [0.119, 4.914, 5.95], [5.227, 0.345, 1.566], [3.783, 8.166, 6.673], [0.402, 1.092, 8.117], [2.695, 9.025, 2.582], [8.185, 3.61, 4.248], [3.75, 0.791, 7.24], [4.763, 3.762, 1.621], [1.772, 7.002, 1.148], [5.596, 2.399, 5.441], [1.855, 9.927, 4.991], [0.594, 2.309, 3.257]], "O": [[7.411, 0.44, 8.111], [8.749, 9.33, 0.375], [1.212, 8.806, 1.35], [7.919, 0.543, 5.216], [3.988, 4.664, 2.922], [0.286, 9.578, 6.061], [3.67, 9.751, 1.211], [6.717, 2.627, 4.096], [3.21, 0.086, 3.662], [6.245, 4.77, 1.229], [9.696, 1.839, 6.921], [4.379, 2.145, 8.279], [3.787, 9.809, 8.589], [5.361, 0.797, 6.207], [8.428, 4.708, 8.47], [8.673, 4.397, 5.737], [10.24, 6.721, 5.524], [9.7, 7.249, 8.969], [5.656, 8.396, 7.015], [6.622, 6.1, 6.562], [2.279, 2.765, 2.919], [3.777, 3.632, 0.183], [6.087, 0.142, 0.099], [6.962, 6.901, 9.506], [1.989, 7.577, 7.116], [0.643, 5.419, 7.598], [4.277, 7.431, 5.117], [7.907, 1.553, 1.6], [2.66, 7.688, 9.882], [0.827, 3.477, 9.461], [6.373, 3.274, 6.752], [0.444, 1.053, 1.908], [4.787, 1.999, 2.125], [0.601, 6.343, 2.465], [7.626, 7.416, 1.903], [9.154, 2.189, 3.938], [1.312, 5.787, 10.126], [8.335, 4.935, 3.095], [8.406, 8.527, 7.073], [9.646, 1.405, 9.621], [5.846, 4.887, 8.683], [6.96, 2.814, 9.648], [5.857, 6.263, 3.702], [8.884, 9.715, 3.092], [4.132, 6.851, 7.963], [7.094, 8.396, 4.806], [6.315, 10.093, 2.878], [0.893, 3.932, 4.715], [3.935, 2.759, 4.881], [2.054, 1.337, 10.18], [3.195, 7.295, 2.293], [2.109, 1.638, 7.632], [0.094, 3.473, 1.82], [2.985, 4.521, 7.974], [8.88, 5.52, 0.483], [3.094, 9.743, 6.211], [0.869, 9.593, 8.604], [0.995, 1.137, 4.585], [2.493, 5.808, 4.498], [1.592, 8.511, 3.964]], "Ta": [[7.703, 1.044, 10.052], [2.68, 2.97, 9.052], [10.187, 8.056, 7.191], [2.363, 6.243, 8.452], [6.974, 9.795, 6.555], [2.472, 9.646, 9.827]]}}, "run_times": ["melt and quench on the learned potential PET-MAD-S 1.6 (with VASP's single points, to correct its pressure), 5 runs (96 to 102 atoms): 4,668 to 6,677 s each on 4 vCPUs (AMD EPYC).", "r²SCAN+rVV10 relaxation in VASP, 6 runs (96 to 102 atoms): 305 to 551 s each on 16 vCPUs (AMD EPYC).", "r²SCAN response to a field in VASP, 4 runs (96 to 102 atoms): 913 to 1,557 s each on 16 vCPUs (AMD EPYC).", "r²SCAN+rVV10 force constants in VASP, 4 runs (96 to 102 atoms): 405 to 515 s each on 16 vCPUs (AMD EPYC, Intel Xeon).", "r²SCAN+rVV10 elastic constants in VASP, 6 runs (96 to 102 atoms): 614 to 1,296 s each on 16 vCPUs (AMD EPYC).", "HSE06 levels in VASP, 4 runs (96 to 102 atoms): 93 to 208 s each on 16 vCPUs (AMD EPYC, Intel Xeon).", "r²SCAN optical spectrum in VASP, 4 runs (96 to 102 atoms): 289 to 430 s each on 16 vCPUs (AMD EPYC, Intel Xeon).", "melt and quench on the learned potential PET-MAD-S 1.6 (102 atoms): 3,416 s on 4 vCPUs (Intel Xeon)."]}